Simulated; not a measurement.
{"property": "migration barrier of a dopant or an impurity", "host": "SiGe", "host_structure": "ordered zinc-blende", "guest": "B", "defect": "interstitial B", "charge": -1, "unpaired_electrons": 0, "choice_of_charge": "A rough first look in r²SCAN tried the charges +3, +1 and −1, and set aside +3, for which it had no lowest form that held its carriers. This one was taken as the lowest of the rest over part of the gap. It needn't be the stable one at a given Fermi level.", "definition": "The highest point of the lowest path that was found on which the guest can travel without end in at least one direction, counted from the defect's lowest form (a form is a relaxed local minimum), at a fixed charge and spin. As for diffusion in equilibrium, the path needn't pass through that form, though a guest that starts there has to get out of it first. The guest may take a host atom's site while that atom stays beside it (within 3.3 Å for the lowest form, unless the path has a lower one, and about 4.7 Å on the way, or 0.3 Å more in the larger cell). It leaves out the energy to form the defect, and any trapping at others.", "method": "Plane-wave PAW DFT in our DFT code, on the host's r²SCAN lattice, with the supercell fixed and all atoms free. Forms were relaxed from many starts and joined by climbing-image elastic bands, in r²SCAN at 420 eV, in 64 sites with 2×2×2 k-points. The search then went on from its low forms and hops in 216 sites with one mean-value k-point. In all it took 327 relaxations and 271 bands in r²SCAN. r²SCAN's barrier is from single points on the deciding structures, at 520 eV with 2×2×2 k-points. HSE06's adds to each of those the change from r²SCAN to HSE06 in the 64-site cell, where both relaxed the forms and the bands. HSE06 had no search of its own. The barrier has no spin polarisation. Single points at 420 eV, with the searches' k-points, then tested the lowest form and the highest saddle against r²SCAN's triplet and, if that lay under 2.5 eV above, against a start with opposite spins. Warnings about magnetism can come from those. A charged cell has a uniform background, and no correction, which would nearly cancel in a barrier. There is no zero-point, thermal, spin–orbit or added dispersion term.", "known_errors": "Against measured barriers of interstitials, r²SCAN missed 13 in covalent semiconductors, mostly silicon, by 0.11 eV on average (at worst 0.75 too low); 5 of H, Li and He in TiO₂, SnO₂ and In₂O₃ by 0.42 eV on average (at worst 1.15 too low); and 10 loosely measured ones, most in nitrides, by 0.43 eV on average (at worst 1.15 too low). HSE06 did about as well. None was of a halogen or in HfO₂, ZrO₂ or Al₂O₃, and a measured barrier can include trapping or be along a harder direction. The search can miss a lower form or path. A second one, with other random starts and twice the effort, moved 3 of 97 barriers by over 0.1 eV. VASP, on the same structures, came within 0.02 eV of 18 r²SCAN barriers of closed-shell defects in hosts with a gap, on average, and 0.11 at worst.", "migration_barrier_eV": {"r2SCAN": 0.59, "HSE06": 0.8}, "r2SCAN_barrier_is_for_travel": "in all three dimensions", "directions": {"about": "These are r²SCAN's as relaxed, and those by extent count from form A. Directions and planes are in the conventional cell, and stand for their equivalents, which together may span more dimensions than one path does. All but the lowest had a lighter search, and so are upper bounds.", "r2SCAN_barriers_by_extent_of_travel_eV": {"in all three dimensions": 0.6}, "if_it_never_rests_on_a_host_site": {"r2SCAN_barrier_eV": 0.58, "from_a_form_whose_r2SCAN_energy_is_eV": 0.02, "which_is": "B 0.7 Å from a site of Si, with a displaced Ge atom 2.0 Å from it, and a host atom on another element's site. Nearest to the guest are 3 Ge at 2.00 to 2.24 Å and 1 Si at 2.04 Å."}}, "path": {"about": "Structures and energies here are r²SCAN's as relaxed, before the final single points, and energies count from form A. A letter stands for all of a form's copies by symmetry, and a hop may be taken either way. Up to five of the lowest forms are listed, with those on the path. Other atoms than those named may lie well off their sites. A hop's end can differ from its form's energy, since with few k-points the copies do, and since nearly alike structures count as one form.", "forms": {"A": {"r2SCAN_energy_eV": 0.0, "is": "B on a site of Ge, with a displaced Ge atom 2.4 Å from it. Nearest to the guest are 4 Si at 2.08 to 2.26 Å and 1 Ge at 2.35 Å."}, "B": {"r2SCAN_energy_eV": -0.02, "is": "B 0.5 Å from a site of Ge, with a displaced Ge atom 2.0 Å from it. Nearest to the guest are 3 Si at 2.02 to 2.06 Å and 1 Ge at 2.05 Å."}, "C": {"r2SCAN_energy_eV": 0.02, "is": "B 0.7 Å from a site of Si, with a displaced Ge atom 2.0 Å from it, and a host atom on another element's site. Nearest to the guest are 3 Ge at 2.00 to 2.24 Å and 1 Si at 2.04 Å."}, "D": {"r2SCAN_energy_eV": 0.09, "is": "B 0.7 Å from a site of Ge, with a displaced Si atom 1.9 Å from it, and a host atom on another element's site. Nearest to the guest are 3 Si at 1.92 to 2.08 Å and 1 Ge at 2.05 Å."}, "E": {"r2SCAN_energy_eV": 0.1, "is": "B 0.7 Å from a site of Ge, with a displaced Ge atom 2.0 Å from it. Nearest to the guest are 3 Si at 1.99 to 2.08 Å and 1 Ge at 2.00 Å."}, "F": {"r2SCAN_energy_eV": 0.18, "is": "B between the sites, with a displaced Ge atom 2.0 Å from it. Nearest to the guest are 2 Si at 1.94 to 1.96 Å and 1 Ge at 2.01 Å."}, "G": {"r2SCAN_energy_eV": 0.43, "is": "B between the sites. Nearest to the guest are 2 Si at 1.91 to 2.03 Å and 2 Ge at 2.08 to 2.24 Å."}}, "hops": [{"hop": 1, "between": ["E", "B"], "largest_moves": "Ge by 1.1 Å", "r2SCAN_energies_along_it_eV": [0.1, 0.16, 0.29, 0.12, 0.05]}, {"hop": 2, "between": ["F", "B"], "largest_moves": "Ge by 1.1 Å and B by 0.9 Å", "r2SCAN_energies_along_it_eV": [0.27, 0.35, 0.17, 0.14, 0.12, -0.02]}, {"hop": 3, "between": ["G", "F"], "largest_moves": "B by 1.2 Å and Ge by 1.0 Å", "r2SCAN_energies_along_it_eV": [0.57, 0.6, 0.41, 0.19, 0.23]}, {"hop": 4, "between": ["G", "G"], "largest_moves": "Si by 0.8 Å and Si by 0.8 Å", "r2SCAN_energies_along_it_eV": [0.57, 0.55, 0.59, 0.56, 0.57], "is_the_highest": true}], "a_sequence_of_hops_that_repeats": [1, 1, 2, 3, 4, 3, 2], "at_the_highest_saddle": "Nearest to the guest are 2 Si at 1.98 to 2.15 Å, 2 Ge at 2.19 to 2.20 Å and 1 Si at 2.38 Å.", "in_HSE06": "Its value is from another path than this one, which comes close in r²SCAN."}, "other_spins_with_energies_over_this_lowest_form": [{"unpaired_electrons": 2, "lowest_form_eV": {"r2SCAN_in_the_smaller_cell": 0.33}, "top_of_its_path_eV": {"r2SCAN_in_the_smaller_cell": 0.85}}], "r2SCAN_as_relaxed_by_sites_in_the_supercell_eV": {"64": 0.63, "216": 0.62, "64, for the larger cell's form and saddle": 0.59}, "structures": {"about": "The cells are the host's r²SCAN ones. The atoms are those within 4.5 Å of the guest, in Å from it, as r²SCAN relaxed them. The saddle needn't lie beside the lowest form.", "space_group": "F-43m (216)", "conventional_cell_ang": [[5.545, 0.0, 0.0], [0.0, 5.545, 0.0], [0.0, 0.0, 5.545]], "supercell_ang": [[0.0, 0.0, 16.635], [16.635, 0.0, 0.0], [0.0, 16.635, 0.0]], "lowest_form": ["B 0.00 0.00 0.00", "Si 1.30 1.16 -1.15", "Si -1.13 -1.34 -1.15", "Si -1.15 1.19 1.32", "Si 0.70 -2.10 0.47", "Ge 0.72 -0.44 2.20", "Ge -2.64 -0.07 -2.66", "Ge 0.08 2.66 -2.64", "Ge -2.65 2.68 0.07", "Ge 2.79 -0.04 -2.65", "Ge -2.67 -0.03 2.78", "Ge -2.68 -2.77 0.05", "Ge 2.79 2.67 0.06", "Ge 0.08 -2.80 -2.69", "Ge 0.08 2.71 2.81", "Ge -0.01 -2.90 2.85", "Ge 2.90 -2.87 -0.03", "Ge 2.97 0.08 2.93", "Si -4.06 1.34 -1.34", "Si -1.32 1.33 -4.08"], "highest_saddle": ["B 0.00 0.00 0.00", "Si 0.49 -1.87 -0.43", "Si -1.91 0.92 -0.40", "Ge -0.65 -0.28 -2.07", "Ge 2.06 -0.25 0.73", "Si 0.55 1.00 2.09", "Ge -0.77 2.56 0.88", "Ge -0.82 -3.31 0.90", "Si -2.13 -1.79 2.22", "Ge -3.49 -0.38 0.83", "Ge -0.74 -0.38 3.57", "Si 0.70 1.08 -3.44", "Si 3.49 1.08 -0.62", "Ge 2.03 2.42 -1.96", "Si 0.65 3.82 -0.57", "Ge 2.00 -3.09 -1.92", "Si -2.10 -1.78 -3.33", "Si 3.38 -1.75 2.17"]}, "warnings_in_any_run_including_those_set_aside": {"cutoff_below_recommended": "The cutoff of 420 eV is below the recommended 500 eV.", "barrier_in_doubt": "Irregular forces or failed SCFs left it unclear whether the highest-energy image is a first-order saddle point.", "neb_end_point": "The first end point has a residual force of 0.116 eV/Å, so the barrier from this end point is underestimated.", "lost_moment": "An atom or the cell lost its initial magnetic moment.", "changed_spin": "The magnetic moment of an atom or the cell changed by 0.1 Bohr magnetons between two SCF runs.", "neb_electronic_states": "The barrier may be based on energies from two different electronic states.", "band_order_not_read": "Two electronic states cross at the path's highest point."}, "run_times": ["a first look at one charge, with several r²SCAN relaxations side by side, in our DFT code (65 atoms): 625 s on 16 vCPUs (AMD EPYC).", "a stretch of the search, which is many r²SCAN relaxations and elastic bands, in our DFT code, 25 runs (65 to 217 atoms): 2,401 to 8,749 s each on 16 vCPUs (AMD EPYC).", "r²SCAN single point, in our DFT code, 6 runs (65 atoms): 23 to 56 s each on 16 vCPUs (AMD EPYC).", "r²SCAN single point, at the higher cutoff and on the finer mesh, in our DFT code, 7 runs (217 atoms): 300 to 351 s each on 16 vCPUs (AMD EPYC).", "relaxations in r²SCAN and then in HSE06, in our DFT code, 3 runs (65 atoms): 190 to 215 s each on 16 vCPUs (AMD EPYC).", "elastic bands in r²SCAN and then in HSE06, with their ends' relaxations, in our DFT code, 4 runs (65 atoms): 998 to 2,119 s each on 16 vCPUs (AMD EPYC).", "HSE06 single point, in our DFT code (65 atoms): 169 s on 16 vCPUs (AMD EPYC).", "r²SCAN single points that test a closed shell against spin-polarised states, in our DFT code (217 atoms): 892 s on 16 vCPUs (AMD EPYC).", "r²SCAN and HSE06 single points that test a closed shell against spin-polarised states, in our DFT code, 2 runs (65 atoms): 889 to 1,076 s each on 16 vCPUs (AMD EPYC)."]}